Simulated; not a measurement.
{"formula": "Y2Pt3ZnSn4", "space_group": "P-4m2", "property": "relaxed structure and formation energy", "method": {"name": "r²SCAN", "program": "our DFT code", "known_error": "On alloys and other crystals with few anions or none in our tests, it missed measured formation enthalpies by 0.05 eV per atom and volumes by 1.5% on average. Its competing phases and elements may have used any of our builds. Put on one zero, their energies agreed within 0.13 meV per atom in nine of ten, but about one magnetic run in fifty ended in another state."}, "notes": ["The values with spin–orbit coupling rest on a further run, with no atom moved. All the others leave it out. In our tests on six compounds, our DFT code and VASP differed by 0.01 eV per atom on average in the coupling's effect on the formation energy.", "The hull is built from a list of measured and predicted phases of these elements, in the same method. Most of those were relaxed by a learned potential and then loosely by DFT, which in a few left the potential's cell as it was.", "In our tests the cohesive energies of 22 transition metals missed by 0.4 eV per atom on average, and a compound carries its elements' errors in proportion.", "The states at the Fermi level are averaged over about 0.1 eV.", "A label such as Pt1 counts that element's sites, in the structure's order.", "Our list of phases has no other structure of this formula, so none was compared.", "r²SCAN puts grey tin, the reference for Sn, about 0.1 eV per atom too far below white tin, the metal (against the real difference in Mehl et al., arXiv:2010.07168). So a metal's formation energy can be about 0.1 eV too high for each Sn atom, as our fit to measured intermetallics also finds, with a wide scatter. That changes its energy above the hull only where elemental Sn is a competing phase."], "values": {"formation_energy_eV_per_atom": -0.749, "energy_above_hull_meV_per_atom": 115, "cohesive_energy_eV_per_atom": 4.73, "band_gap_eV": 0.0, "states_at_fermi_level_per_eV_per_atom": 0.38, "unenhanced_sommerfeld_coefficient_mJ_per_K2_per_mol_of_atoms": 0.9, "density_g_per_cm3": 10.04, "volume_Å3_per_atom": 21.55, "magnetic_order": "none", "formation_energy_with_spin_orbit_eV_per_atom": -0.731, "band_gap_with_spin_orbit_eV": 0.0, "states_at_fermi_level_with_spin_orbit_per_eV_per_atom": 0.38, "dimensions_of_bonding": 3, "is_polar": false, "nearest_neighbours_Å": {"Pt–Sn": 2.58, "Zn–Sn": 2.68, "Y–Sn": 3.28}, "neighbours": {"Y": "8 Sn (4 at 3.28 and 4 at 3.70 Å), 6 Pt (4 at 3.37 and 2 at 3.50 Å) and 2 Zn at 3.50 Å [1 more Sn at 4.32 Å]", "Pt1": "4 Sn at 2.68 Å, 4 Zn at 3.06 Å and 4 Y at 3.50 Å", "Pt2": "5 Sn (1 at 2.58 and 4 at 2.69 Å) and 4 Y at 3.37 Å", "Zn": "4 Sn at 2.68 Å, 4 Pt at 3.06 Å and 4 Y at 3.50 Å", "Sn1 and Sn2": "4 Pt at 2.69 Å, 4 Sn at 3.06 Å and 4 Y at 3.70 Å [distorted cuboctahedron]", "Sn3": "3 Pt (1 at 2.58 and 2 at 2.68 Å), 2 Zn at 2.68 Å and 4 Y at 3.28 Å"}, "lowest_mixture_of_other_formulas": [{"formula": "YPtSn", "space_group": "P-62m", "share_of_atoms": 0.6, "formation_energy_eV_per_atom": -1.183, "structure_is_by_analogy": true}, {"formula": "Pt2Zn3Sn2", "space_group": "P6_3/mmc", "share_of_atoms": 0.233, "formation_energy_eV_per_atom": -0.471, "structure_is_from": "the Materials Project"}, {"formula": "PtSn2", "space_group": "Fm-3m", "share_of_atoms": 0.1, "formation_energy_eV_per_atom": -0.438, "structure_is_from": "the Materials Project"}, {"formula": "Sn", "share_of_atoms": 0.067}], "energy_above_that_mixture_meV_per_atom": 115}, "structure": {"cell": {"a": 4.329, "c": 11.5}, "sites": [["Y", "2g", 0, 0.5, 0.2391], ["Pt", "1a", 0, 0, 0], ["Pt", "2g", 0, 0.5, 0.6392], ["Zn", "1b", 0.5, 0.5, 0], ["Sn", "1c", 0.5, 0.5, 0.5], ["Sn", "1d", 0, 0, 0.5], ["Sn", "2g", 0, 0.5, 0.8632]], "relaxed_in": "r²SCAN", "before_relaxation": {"source": "a guess, made by putting other elements into a known structure and scaling its cell", "space_group": "P-4m2", "cell": {"a": 4.526, "c": 10.551}, "sites": [["Y", "2g", 0, 0.5, 0.2519], ["Pt", "1a", 0, 0, 0], ["Pt", "2g", 0, 0.5, 0.6181], ["Zn", "1b", 0.5, 0.5, 0], ["Sn", "1c", 0.5, 0.5, 0.5], ["Sn", "1d", 0, 0, 0.5], ["Sn", "2g", 0, 0.5, 0.864]]}}, "notes_on_the_results": {"notes": ["DFT reaches this structure both by itself and after a learned potential has taken the relaxation's first steps. No distortion of lower symmetry was looked for, except any that an order of spins or orbitals brings, so the crystal may be unstable against one.", "The formation energy is relative to hcp Y (ferromagnetic in r²SCAN, unlike the real metal; the moments lower that metal by about 40 meV per Y atom), fcc Pt, hcp Zn and grey Sn.", "No lower state came from starting with parallel or opposed spins."]}, "run_times": {"relaxation_and_ground_state": ["The learned potential PET-MAD, first guess at the structure, which DFT may not use (10 atoms): 10 s on 4 vCPUs (Intel Xeon).", "Our DFT code, r²SCAN single point, 10 runs: from 12 s (10 atoms, 144 k-points, light settings) to 50 s (20 atoms, 72 k-points, spin-polarised, light settings) on 4 vCPUs (AMD EPYC), summing to 4.4 min.", "Our DFT code, r²SCAN single point, 2 runs (20 atoms, 72 k-points, spin-polarised, light settings): 22 to 24 s each on 16 vCPUs (AMD EPYC).", "Our DFT code, r²SCAN relaxation (10 atoms, 196 k-points, 5 steps): 11 s on 16 vCPUs (AMD EPYC).", "Our DFT code, r²SCAN relaxation, 2 runs (10 atoms): 23 s (100 k-points, 4 steps) and 27 s (72 k-points, 9 steps) on 4 vCPUs (AMD EPYC).", "Our DFT code, r²SCAN single point with band energies (10 atoms, 196 k-points, bands at 121 k-points): 12 s on 16 vCPUs (AMD EPYC).", "Our DFT code, r²SCAN single point with density of states (10 atoms, 147 k-points, 1,176-point k-mesh for the density of states): 17 s on 16 vCPUs (AMD EPYC).", "Our DFT code, r²SCAN+SOC single point with density of states (10 atoms, 147 k-points, 1,176-point k-mesh for the density of states): 48 s on 16 vCPUs (AMD EPYC).", "Together these used 57 vCPU-minutes."]}}